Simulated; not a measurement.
{"formula": "SnTe", "space_group": "R3m", "property": "lattice thermal conductivity", "of": {"temperature_K": 600}, "method": {"name": "the phonons' Boltzmann equation with three-phonon, four-phonon and isotope scattering, and wave-like tunnelling between branches, on forces from r²SCAN+rVV10", "program": "The DFT code, phono3py 4.13 and FourPhonon 1.3, with our own scripts for the force constants", "known_error": "In our tests near 300 K, some in PBEsol, crystals that were too anharmonic for this method or had imaginary modes came out at 0.3 to 4 times the measured value."}, "notes": ["Wavevectors q are in the reciprocal axes of the conventional cell.", "The values leave out spin–orbit coupling.", "The remaining notes are on the crystal's structure and ground state.", "The ground state's two gaps alone don't show whether spin–orbit coupling has inverted the bands.", "With spin–orbit coupling a gap in r²SCAN+rVV10 is usually too narrow, unless the bands are inverted, so it needn't be nearer the real one than the gap without."], "caution": "Some of these results are doubtful; see the notes after them.", "values": {"conductivity_W_per_m_K": null}, "structure": {"cell": {"a": 4.469, "c": 11.078}, "sites": [["Sn", "3a", 0, 0, 0], ["Te", "3a", 0, 0, 0.4852]], "relaxed_in": "r²SCAN+rVV10", "starting_structure": "a calculated one from the Open Quantum Materials Database"}, "measured": ["The measured thermal conductivity of the lattice is 3.78 W/(m K), after subtracting an estimated electronic part of 5.34 W/(m K), at 323 K, by laser flash, on a polycrystal, for the crystal whose published structure has space group Fm-3m (Aminzare et al., Sustainable Energy & Fuels, 2018).", "Defects scatter too, so a real sample's value tends to lie below a perfect crystal's."], "ground_state": {"method": "r²SCAN+rVV10", "program": "dft", "energy_above_hull_meV_per_atom": 0, "magnetic_order": "none"}, "notes_on_the_results": {"notes": ["The conductivity isn't settled, since in displacements as large as thermal motion's at 600 K the cubic forces are 37.9% of the harmonic ones, and we trust force constants of the lattice at rest only up to 30%. The fitted force constants give no imaginary phonon.", "Its phonons' widths are on average 8.9% of their frequencies, where we trust this perturbation theory only up to 8%. Without four-phonon scattering, whose calculated rates are unsure once they are so high, the mean width would be 4.2%. The solution itself came to 1.09 W/(m K), as a mean over directions. That and the figures below may be far off, and count as no values. In our tests, crystals that were too anharmonic mostly came out at 0.4 to 0.9 times their measured conductivities, but CuI at 4 times. The force constants were fitted to the forces in 104 randomly displaced supercells, without the long-range forces of Born charges, which couldn't be calculated.", "By direction, the solution came to 1.12 W/(m K) in the plane of a and b, and 1.04 along c.", "The heat capacity is 1.29 MJ/(m³ K). In displacements as large as classical thermal motion's, the cubic forces are 38% of the harmonic ones. The strongest bonds set that figure, which says little of a loosely held atom. Over all the modes, most of which carry little heat, the phonons' widths are on average 8.9% of their frequencies, and would be 4.2% without four-phonon scattering. Four-phonon collisions make 35% of the scattering of those that carry the heat.", "Half of the heat is carried by phonons below 52 cm⁻¹, and nine tenths below 98, in a spectrum that reaches 143. Half is carried by free paths of over 2.7 nm, in modes that hold 10% of the heat capacity. Half is carried by phonons that are faster than 1.7 km/s, and half by those that live longer than 1.6 ps. These medians follow whichever modes still carry the heat, so more scattering can raise them.", "By frequency, in steps of 20 cm⁻¹ from zero, the shares of the heat are 11, 19, 31, 16, 13 and 6%, with 3% above 120. By branch, counted from the lowest at each wavevector, they are 31, 25, 22, 7, 7 and 9%.", "These are the 8 modes with the largest shares of the heat on this mesh of 9,747 wavevectors, each with its number of equivalent wavevectors, its frequency, speed and lifetime, and their joint share: branch 2 at q = (1/19, 0, 0), ×6, 10 cm⁻¹, 2.6 km/s, 22 ps, 1.4%; branch 3 at q = (1/19, 0, 0), ×6, 16 cm⁻¹, 4.0 km/s, 7.4 ps, 1.0%; branch 3 at q = (0, 0, 1/9), ×2, 9 cm⁻¹, 2.8 km/s, 55 ps, 0.9%; branch 1 at q = (1/19, 0, 1/9), ×6, 11 cm⁻¹, 3.0 km/s, 12 ps, 0.8%; branch 1 at q = (1/19, 0, 0), ×6, 9 cm⁻¹, 2.3 km/s, 15 ps, 0.7%; branch 3 at q = (1/19, 0, 1/9), ×6, 18 cm⁻¹, 3.3 km/s, 7.8 ps, 0.6%; branch 2 at q = (0, 1/19, 1/9), ×6, 8 cm⁻¹, 1.4 km/s, 36 ps, 0.5%; branch 1 at q = (1/19, 1/19, 1/9), ×12, 14 cm⁻¹, 2.2 km/s, 8.7 ps, 0.5%. The modes nearest Γ also stand for the longer waves that the mesh misses, so their shares, and those of the lowest frequencies, depend on the mesh. The four-phonon rates are sampled at random, so the lifetime and share of a mode that is scattered mostly that way can be far off.", "It would be 96% higher without four-phonon scattering, the same with one isotope of each element, and 6% lower by relaxation times, which treat every collision as resisting the flow. The rise without four-phonon scattering is more than those collisions' share suggests, partly since it rests on modes with little other scattering, which are sampled coarsely. Tunnelling between modes gives 13% of it, or 0.14 W/(m K), which is left out of the shares of the heat above. Our own correction for the longest sound waves, which phono3py's mesh samples poorly, gives 3% of the conductivity. In grains of 100 nm, whose walls scatter every phonon, it is 1.04 W/(m K), or 95% as much. That includes 0.14 W/(m K) of tunnelling, which was calculated again with the walls' scattering added to the modes' widths. Of the heat in those grains, tunnelling aside, half is carried below 53 cm⁻¹ and nine tenths below 99, and the lowest three branches carry 76%. With tunnelling, the conductivity within such a grain is 1.07 W/(m K) along a, 1.07 along b and 0.98 along c. Tunnelling isn't calculated again for the mean values without four-phonon scattering and with one isotope of each element, but is held at 0.14 W/(m K).", "By the fitted force constants, the lowest optical mode at Γ is 46 cm⁻¹, moving the atoms mostly perpendicular to c, with 52% of its kinetic energy on Sn and 48% on Te; and the lowest mode of the waves that double the cell, at q = (0, 1/2, 1), is 39 cm⁻¹, moving the atoms mostly perpendicular to c, with 80% of its kinetic energy on Sn and 20% on Te. Under 40 cm⁻¹ the fit can be off by tens of cm⁻¹, and can hide a weak instability. A mode can be low because its atoms are heavy, so these shares needn't show which atom is held most loosely.", "At 600 K its phonons are strongly damped. Heat then also shifts their frequencies, which is left out, and can change the value by a third or more.", "A separate calculation of its harmonic spectrum, by frozen waves, found no imaginary mode at its own wavevectors.", "The remaining notes are on the crystal's structure and ground state.", "In r²SCAN+rVV10, a gap as narrow as this crystal's is often half the real one, or less."]}, "run_times": {"this_property": ["Drawing of randomly displaced supercells: 1 s on 4 vCPUs (AMD EPYC).", "r²SCAN+rVV10 single point, 108 runs: from 7 s (16 atoms, 25 k-points) to 22 s (30 atoms, 3×3×3 k-mesh) on 16 vCPUs (AMD EPYC), summing to 25 min.", "phono3py and FourPhonon, phonon Boltzmann transport with three-phonon scattering and randomly sampled four-phonon processes, after a fit of force constants to given forces (2 atoms, 9,747 three-phonon q-points): 6.7 min on 16 vCPUs (AMD EPYC).", "Together these used 8.5 vCPU-hours."]}}